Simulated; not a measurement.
{"formula": "CaZrS3", "space_group": "Pnma", "property": "point defect", "of": {"defect": "La on Ca's site"}, "method": {"name": "HSE06 supercell at one k-point, with the atoms held where r²SCAN left them after a search in PBEsol, and corrected for its size", "program": "VASP 6.6.1, with our DFT code for the band gap and the permittivities, and pydefect 0.10.1 for the correction"}, "notes": ["Charges from +1 to −1 were calculated, in a supercell of 60 atoms whose images lie 9.6 Å apart. There, at one mean-value k-point, away from Γ, VASP relaxed ten defect structures with PBEsol, and then, with r²SCAN, the best at each charge that the defect held. A relaxation stops, often at its first step in the second functional, once it is predicted to gain under 4 meV more in the first or 8 meV in the second, and that gain is counted. One that runs out of steps may have up to 50 meV left. The size correction (after Kumagai and Oba) uses a static permittivity of 45 to 46 by axis.", "Only the nearest neighbours are listed, so longer bonds may be left out.", "A shallow level's depth isn't the hybrid's own, since the model takes its mass and permittivity from the study in r²SCAN.", "The remaining notes are on the crystal's structure and ground state.", "The gap in r²SCAN is typically 20 to 30% too narrow, by our tests."], "caution": "Some of these results are doubtful; see the notes after them.", "values": {"host_band_gap_eV": 2.03, "stable_charges": [1, 0], "transition_levels": [{"charges": "+1/0", "above_valence_band_eV": 2.03, "below_conduction_band_eV": 0.0, "kind": "shallow donor"}]}, "structure": {"cell": {"a": 7.056, "b": 9.623, "c": 6.556}, "sites": [["Ca", "4c", 0.0921, 0.25, 0.4671], ["Zr", "4a", 0, 0, 0], ["S", "4c", 0.4648, 0.25, 0.6253], ["S", "8d", 0.1904, 0.5635, 0.683]], "relaxed_in": "r²SCAN", "starting_structure": "a calculated one from the Materials Project"}, "ground_state": {"method": "r²SCAN", "program": "our DFT code", "energy_above_hull_meV_per_atom": 29, "magnetic_order": "none"}, "notes_on_the_results": {"notes": ["VASP then ran HSE06 on two of the defect's structures and on the perfect cell, with the atoms held. Those are the states that were stable in r²SCAN or might become so, with any other spin that lay lowest in PBEsol but that neither of the two could hold, and the hybrid hasn't tested any other charge. The valence-band top is the perfect cell's highest level, moved by r²SCAN's step from its k-point to the true top, and the gap of 2.0 eV is HSE06's by our DFT code.", "As the Fermi level rises through the gap, the defect's charge goes from +1 to 0. (+1/0) is shallow: no deeper state of its electron was found, and a hydrogen-like model with a calculated band mass of 0.53 free-electron masses binds it by under 0.01 eV. No negative state was found to be stable in the gap.", "Counting from the valence-band top, the study from r²SCAN's energies, in the same gap, has (+1/0) shallow, under 0.01 eV from the conduction-band bottom by a hydrogen-like model.", "At a charge of +1, it has 8 S at 2.85 to 3.28 Å, where Ca had 8 S at 2.82 to 3.40 Å.", "In HSE06 some of the charge is in a band at a charge of 0, so that state is left out.", "Where La has a partly filled d or f shell, its levels are less sure, since its structures and spins come from semilocal functionals, and a hybrid too can misplace such a shell. At a charge of −1 the extra electrons spread widely from each of the search's usual starting structures that settled in PBEsol, whose conduction band lies too low. So four distorted starting structures were relaxed again at a k-point where that band lies 0.21 eV higher. None gave a settled structure with those electrons localised in the gap. A DX centre isn't ruled out.", "These further numbers aren't settled. A state at a charge of 0 isn't counted, since some of the charge is in a band. If it is counted, then by HSE06's own states, at +1 and 0, (+1/0) lies 0.22 eV inside the conduction band. The energy of so spread an electron depends on the cell. At its one k-point, the perfect crystal's lowest empty level lies 0.38 eV above the conduction-band bottom, and the electron gains up to 0.10 eV by exchange with itself."], "on_the_method": {"known_error": "Twenty donors' levels were 0.13 eV from measured ones on average, but the eight deeper than 0.1 eV were 0.3 off and the worst 1.2."}}, "run_times": {"this_property": ["Our DFT code, r²SCAN single point (20 atoms, 24 k-points): 12 s on 4 vCPUs (AMD EPYC).", "Our DFT code, HSE06 single point with band energies (20 atoms, 24 k-points, bands at 5 k-points): 3.0 min on 16 vCPUs (AMD EPYC).", "Our DFT code, r²SCAN single point with band energies (20 atoms, 54 k-points, bands at 4 k-points): 20 s on 4 vCPUs (AMD EPYC).", "Our DFT code, r²SCAN DFPT Γ-point phonons, permittivity and Born charges with their ground state (20 atoms, 36 k-points, 210-point k-mesh for the density and further k-points of its own for the field's response): 2.6 min on 16 vCPUs (AMD EPYC).", "pydefect, finite-size charge corrections, 12 runs: 2 s each on 4 vCPUs, summing to 24 s.", "Its runs, timed or not, include those on the perfect crystal, and the semilocal search for the defect's structures."]}}